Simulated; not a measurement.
{"formula": "Na3Np3HfS8", "space_group": "R-3m", "property": "relaxed structure and formation energy", "method": {"name": "r²SCAN", "program": "dft", "known_error": "On compounds of Pa to Cm in our tests, with or without rVV10, it missed over 50 measured formation enthalpies by 0.07 to 0.08 eV per atom and 147 volumes by 2.2% on average."}, "notes": ["A learned potential took the relaxation's first steps, and DFT finished it. No distortion of lower symmetry was looked for, except any that an order of spins or orbitals brings, so the crystal may be unstable against one.", "The values with spin–orbit coupling rest on a further run, with no atom moved and the spins started along c. All the others leave it out. With Pa to Cm we haven't tested the coupling's effect on the formation energy against measurement, and it can differ much between functionals and between programs.", "The hull is built from a list of measured and predicted phases of these elements, in the same method. Most of those were relaxed by a learned potential and then loosely by DFT, which in a few left the potential's cell as it was.", "In our tests the cohesive energies of 22 transition metals missed by 0.4 eV per atom on average, and a compound carries its elements' errors in proportion.", "In our tests the cohesive energies of Th to Cm missed by up to 1 eV per atom.", "A label such as S1 counts that element's sites, in the structure's order.", "The formation energy is relative to bcc Na, α-Np, hcp Hf and orthorhombic S₈.", "Our list of phases has no other structure of this formula, so none was compared.", "A partly filled 5f shell has several states in r²SCAN, and a calculation can end in one that is up to 0.1 eV per atom above the lowest, with another gap and another ranking of the magnetic orders.", "The moments on neptunium are the spins alone, without the orbital moment, which opposes the spin and is usually as large or larger. The real moments on neptunium, and their order, may be quite different, or they may vanish.", "Neptunium has no stable isotope, so this crystal is radioactive.", "Its two gaps alone don't show whether spin–orbit coupling has inverted the bands.", "With spin–orbit coupling a gap in r²SCAN is usually too narrow, unless the bands are inverted, so it needn't be nearer the real one than the gap without.", "r²SCAN can choose the wrong magnetic order, or give one to a crystal that really has none."], "caution": "Some of these results are doubtful; see the notes after them.", "structure": {"cell": {"a": 8.051, "c": 19.862}, "sites": [["Na", "9d", 0.5, 0, 0.5], ["Np", "9e", 0.5, 0, 0], ["Hf", "3a", 0, 0, 0], ["S", "6c", 0, 0, 0.2556], ["S", "18h", 0.1533, 0.8467, 0.0727]], "relaxed_in": "r²SCAN", "before_relaxation": {"source": "a calculated one from the Alexandria database", "space_group": "R-3m", "cell": {"a": 7.879, "c": 20.203}, "sites": [["Na", "9d", 0.5, 0, 0.5], ["Np", "9e", 0.5, 0, 0], ["Hf", "3a", 0, 0, 0], ["S", "6c", 0, 0, 0.2574], ["S", "18h", 0.1567, 0.8433, 0.0721]]}}, "values": {"formation_energy_eV_per_atom": -1.913, "energy_above_hull_meV_per_atom": 16, "cohesive_energy_eV_per_atom": 5.0, "band_gap_eV": 0.37, "gap_is_direct": true, "least_direct_gap_eV": 0.37, "density_g_per_cm3": 5.43, "volume_Å3_per_atom": 24.78, "magnetic_order": "ferromagnetic", "kind_of_order_is_decided_in_this_method": false, "net_moment_μB_per_formula_unit": 12.0, "formation_energy_with_spin_orbit_eV_per_atom": -1.873, "band_gap_with_spin_orbit_eV": 0.15, "dimensions_of_bonding": 3, "is_polar": false, "nearest_neighbours_Å": {"Hf–S": 2.58, "Np–S": 2.79, "Na–S": 2.91}, "neighbours": {"Na": "6 S (4 at 2.91 and 2 at 2.92 Å) [NaS₆ octahedron, angles 79 to 101°]", "Np": "6 S (2 at 2.79 and 4 at 2.82 Å) [NpS₆ octahedron, angles 79 to 101°]", "Hf": "6 S at 2.58 Å [HfS₆ octahedron]", "S1": "3 Np at 2.79 Å and 3 Na at 2.92 Å", "S2": "1 Hf at 2.58 Å, 2 Np at 2.82 Å and 2 Na at 2.91 Å"}, "lowest_mixture_of_other_formulas": [{"formula": "Na2HfS3", "space_group": "C2/m", "share_of_atoms": 0.4, "formation_energy_eV_per_atom": -1.72, "structure_is_by_analogy": true}, {"formula": "Np2S3", "space_group": "Pnma", "share_of_atoms": 0.333, "formation_energy_eV_per_atom": -2.181, "structure_is_from": "the Materials Project"}, {"formula": "NaNpS2", "space_group": "R-3m", "share_of_atoms": 0.267, "formation_energy_eV_per_atom": -1.927, "structure_is_from": "OQMD"}], "energy_above_that_mixture_meV_per_atom": 16}, "notes_on_the_results": {"notes": ["Through its 6 S, Na shares edges with 4 Na, 4 Np and 2 Hf, and corners with 6 Np. Through its 6 S, Np shares edges with 4 Na, 4 Np and 2 Hf, and corners with 6 Na. Through its 6 S, Hf shares edges with 6 Na and 6 Np.", "The magnetic order is undecided, since the lowest states are too close to rank with confidence.", "The gap depends on the order: in r²SCAN and on the same k-points, another state, with opposed spins and no net moment, has a gap that is 0.09 eV wider.", "The band gap is direct, at Γ. Both edges of the gap belong to the majority spin. The valence bands are as high at the zone-boundary point k = (0, 0, 1.5), to within 0.01 eV. r²SCAN puts the filled 5f levels of neptunium too high and the empty ones too low, so the real gap may be much wider than r²SCAN's. Here k is in the reciprocal axes of the conventional cell.", "A run with spin–orbit coupling can settle in several states, so it was started both afresh and from the saved density of a run without the coupling. The start from the density gives the values with the coupling, since it ended 156 meV per Np atom below the fresh start, which had no gap, or one under 0.05 eV. These starts can't rule out a still lower state. Each run that read the density was on the DFT code, and its time includes a repeat of the run that saved it."]}, "run_times": {"relaxation_and_ground_state": ["The learned potential PET-OMat, first guess at the structure, which DFT may not use (15 atoms): 11 s on 4 vCPUs (AMD EPYC).", "r²SCAN single point, 2 runs (15 atoms, spin-polarised): 97 s (3×3×3 k-mesh) and 2.9 min (4×4×4 k-mesh, light settings) on 4 vCPUs (Intel Xeon).", "r²SCAN single point, 10 runs (spin-polarised): from 37 s (15 atoms, 4×4×4 k-mesh, light settings) to 11 min (30 atoms, 64 k-points) on 16 vCPUs, summing to 63 min.", "r²SCAN relaxation, 2 runs (spin-polarised): 8.3 min (15 atoms, 5×5×5 k-mesh, 8 steps) and 9.1 min (30 atoms, 32 k-points, 2 steps) on 16 vCPUs (Intel Xeon).", "r²SCAN single point, with its SCF unconverged, 2 runs (30 atoms, 32 k-points, spin-polarised, light settings): 4.8 to 7.2 min each on 16 vCPUs (Intel Xeon).", "r²SCAN relaxation, with its SCF unconverged (30 atoms, 32 k-points, spin-polarised): 2.4 min on 16 vCPUs (Intel Xeon).", "r²SCAN single point with band energies, 2 runs (15 atoms, 128 k-points, spin-polarised): 4.5 min (bands at 14 k-points) and 5.7 min (bands at 60 k-points) on 16 vCPUs (Intel Xeon).", "r²SCAN single point with band energies (15 atoms, 3×3×3 k-mesh, bands at 10 k-points, spin-polarised): 8.3 min on 4 vCPUs (Intel Xeon).", "r²SCAN+SOC single point with band energies (15 atoms, 3×3×3 k-mesh, bands at 10 k-points): 5.2 min on 16 vCPUs (Intel Xeon).", "r²SCAN+SOC single point with band energies, 2 runs (15 atoms, 3×3×3 k-mesh): 11 min (bands at 10 k-points) and 20 min (with a search for the band edges over many further k-points) on 4 vCPUs (Intel Xeon).", "Together these used 32 vCPU-hours."]}}